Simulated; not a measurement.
{"formula": "Rb2Pt(CN)4", "space_group": "Imma", "property": "point defect", "of": {"defect": "Pt vacancy"}, "method": {"name": "HSE06 supercell at one k-point, with the atoms held where r²SCAN left them after a search in PBEsol, and corrected for its size", "program": "VASP 6.6.1, with our DFT code for the band gap and the permittivities, and pydefect 0.10.1 for the correction"}, "notes": ["Charges from +2 to −2 were calculated, in a supercell of 66 atoms whose images lie 11.2 Å apart. There, at one mean-value k-point, away from Γ, VASP relaxed 13 defect structures with PBEsol, and then, with r²SCAN, the best at each charge that the defect held. A relaxation stops, often at its first step in the second functional, once it is predicted to gain under 4 meV more in the first or 8 meV in the second, and that gain is counted. One that runs out of steps may have up to 50 meV left. The size correction (after Kumagai and Oba) uses a static permittivity of 4.6 to 5.6 by axis.", "Only the nearest neighbours are listed, so longer bonds may be left out.", "In such a compound of Pt, HSE06's gap may be too wide as well as too narrow, and the levels' depths err with it.", "The remaining notes are on the crystal's structure and ground state.", "The gap in r²SCAN is typically 20 to 30% too narrow, by our tests.", "With spin–orbit coupling a gap in r²SCAN is usually too narrow, so it needn't be nearer the real one than the gap without."], "caution": "Some of these results are doubtful; see the notes after them.", "structure": {"cell": {"a": 7.435, "b": 11.167, "c": 11.184}, "sites": [["Rb", "4a", 0, 0, 0], ["Rb", "4e", 0, 0.25, 0.7221], ["Pt", "4c", 0.25, 0.25, 0.25], ["C", "8g", 0.25, 0.0727, 0.25], ["C", "8i", 0.2373, 0.25, 0.0733], ["N", "8g", 0.25, 0.5315, 0.25], ["N", "8i", 0.2206, 0.25, 0.9699]], "relaxed_in": "r²SCAN", "starting_structure": "a measured one from the Crystallography Open Database"}, "values": {"host_band_gap_eV": 3.48, "stable_charges": [2, 1, 0], "transition_levels": [{"charges": "+2/+1", "above_valence_band_eV": 1.49, "below_conduction_band_eV": 1.99}, {"charges": "+1/0", "above_valence_band_eV": 2.22, "below_conduction_band_eV": 1.26}]}, "ground_state": {"method": "r²SCAN", "program": "our DFT code", "energy_above_hull_meV_per_atom": 0, "magnetic_order": "none"}, "notes_on_the_results": {"notes": ["VASP then ran HSE06 on five of the defect's structures and on the perfect cell, with the atoms held. Those are the states that were stable in r²SCAN or might become so, and the hybrid hasn't tested any other charge. The valence-band top is the perfect cell's highest level, moved by r²SCAN's step from its k-point to the true top, and the gap of 3.5 eV is HSE06's by our DFT code. These values leave out spin–orbit coupling, which narrows the ground state's gap by 0.19 eV.", "As the Fermi level rises through the gap, the defect's charge goes from +2 to +1, then 0. (+2/+1) lies 1.49 eV above the valence-band top and 1.99 eV below the conduction-band bottom. (+1/0) lies 2.22 eV above the valence-band top and 1.26 eV below the conduction-band bottom. No negative state was found to be stable in the gap (though the crossing (0/−1) lies only 0.30 eV inside the conduction band).", "Counting from the valence-band top, the study from r²SCAN's energies, in the same gap, has (+2/+1) at 1.21 eV; (+1/0) at 2.18 eV.", "At a charge of 0, its 4 nearest C (at first 1.98 Å away) move about 0.8 Å inwards. At a charge of +1, with one unpaired electron and 88% of the atoms' spin on four N, its 4 nearest C (at first 1.98 Å away) move about 0.35 Å inwards. At a charge of +2, one C atom nearby moves 1.1 Å, and then has 1 N at 1.16 Å and 1 C at 1.37 Å, while 3 other C atoms move 0.7 to 1.1 Å.", "At a charge of −1, HSE06 leaves a force of 1.0 eV/Å, net of any in the perfect cell, on an atom of a localised state that misses being stable by 0.30 eV, so that state might gain up to some tenths of an eV by relaxing."], "on_the_method": {"known_error": "This sort of defect wasn't checked systematically, but donors' levels deeper than 0.1 eV were 0.3 eV from measured ones on average, and anion vacancies' 0.5 eV."}}, "run_times": {"this_property": ["Our DFT code, HSE06 single point with band energies (22 atoms, 3×3×3 k-mesh, bands at 1 k-point): 1.8 min on 16 vCPUs (AMD EPYC).", "Our DFT code, r²SCAN single point with band energies (22 atoms, 45 k-points, bands at 4 k-points): 14 s on 4 vCPUs (AMD EPYC).", "Our DFT code, r²SCAN DFPT Γ-point phonons, permittivity and Born charges with their ground state (22 atoms, 32 k-points, further k-points of its own for the field's response): 7 s on one H100 GPU.", "pydefect, finite-size charge corrections, 19 runs: 2 to 3 s each on 4 vCPUs (AMD EPYC), summing to 43 s.", "Its runs, timed or not, include those on the perfect crystal, and the semilocal search for the defect's structures."]}}